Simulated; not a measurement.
{"formula": "PbBiO(PO4)", "space_group": "P-1", "property": "Bader charges", "method": {"name": "r²SCAN, with Bader's analysis of the density", "program": "our DFT code", "known_error": "In our tests on over 100 crystals, our DFT code's and VASP's mean charges of an element differed by 0.01 e in the median, and by about 0.3 e at most, in perchlorates, where our DFT code's match a calculation with all the electrons."}, "notes": ["Sites are numbered by element in the order of the structure's list, and are given only where an element's atoms differ by 0.05 e or more.", "A Bader charge is not an oxidation state: in a salt it's usually smaller, and in an alloy it also counts how the atoms share the space.", "Our own script averages the atoms' charges, and gives any maximum of the density on a bond between two like atoms of a non-metal or metalloid to those atoms.", "The values leave out spin–orbit coupling.", "The remaining notes are on the crystal's structure and ground state.", "With spin–orbit coupling a gap in r²SCAN is usually too narrow, so it needn't be nearer the real one than the gap without."], "structure": {"cell": {"a": 5.894, "b": 6.939, "c": 6.992, "alpha": 106.97, "beta": 108.67, "gamma": 102.01}, "sites": [["Pb", "2i", 0.1634, 0.1181, 0.3257], ["Bi", "2i", 0.3863, 0.7293, 0.9464], ["P", "2i", 0.186, 0.6581, 0.3615], ["O", "2i", 0.0211, 0.2384, 0.6394], ["O", "2i", 0.0619, 0.42, 0.2024], ["O", "2i", 0.2604, 0.9941, 0.9619], ["O", "2i", 0.3414, 0.6695, 0.5912], ["O", "2i", 0.3737, 0.781, 0.2907]], "relaxed_in": "r²SCAN", "starting_structure": "a calculated one from the Materials Project"}, "values": {"mean_charges_e": {"Pb": 1.51, "Bi": 1.99, "P": 3.86, "O": -1.47}, "charges_of_unlike_sites_e": {"O1": -1.54, "O2": -1.51, "O3": -1.23, "O4": -1.54, "O5": -1.53}, "mean_basin_volumes_Å3": {"Pb": 21.1, "Bi": 20.8, "P": 2.8, "O": 15.5}}, "ground_state": {"method": "r²SCAN", "program": "our DFT code", "energy_above_hull_meV_per_atom": 0, "magnetic_order": "none"}, "notes_on_the_results": {"notes": ["The remaining notes are on the crystal's structure and ground state.", "Without spin–orbit coupling, a wide gap in r²SCAN of an oxide of Bi is typically within about 10% of the measured edge of absorption."]}, "run_times": {"this_property": ["Our DFT code, r²SCAN single point with Bader charges (16 atoms, 180 k-points): 13 s on 16 vCPUs (AMD EPYC)."]}}